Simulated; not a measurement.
{"formula": "Mn2RhPt9", "space_group": "P4/mmm", "property": "magnetic moments under pressure", "method": {"name": "r²SCAN, from cells of slightly less and more volume with the shape and atoms relaxed, at 0 K", "program": "dft", "known_error": "In our tests of r²SCAN on three strongly magnetic metals, the net moment's fall with pressure was within 12% of the measured one in two of them, but three times too small in YFe₂, and in 29 crystals whose d ln m/d ln V was 1 or more, another meta-GGA found no magnetic order in half, and typically differed by a factor of two in the rest."}, "notes": ["The values leave out spin–orbit coupling.", "The remaining notes are on the crystal's structure and ground state.", "The magnetic orders were compared without spin–orbit coupling, which is strong on Rh, and can change which is lowest.", "r²SCAN can give a metal moments that are too large, or that the real one lacks, and can choose the wrong order."], "structure": {"cell": {"a": 3.912, "c": 11.739}, "sites": [["Mn", "2g", 0, 0, 0.3329], ["Rh", "1a", 0, 0, 0], ["Pt", "1c", 0.5, 0.5, 0], ["Pt", "2e", 0, 0.5, 0.5], ["Pt", "2h", 0.5, 0.5, 0.3347], ["Pt", "4i", 0, 0.5, 0.1681]], "relaxed_in": "r²SCAN", "starting_structure": "a calculated one from the Alexandria database"}, "values": {"log_moment_slope_with_log_volume": 0.58, "hydrostatic_bulk_modulus_GPa": 237}, "ground_state": {"method": "r²SCAN", "program": "dft", "energy_above_hull_meV_per_atom": 10, "magnetic_order": "antiferromagnetic"}, "notes_on_the_results": {"notes": ["With 2% less and more volume (steps of 0.02 in ln V), and the shape and atoms relaxed, in the same magnetic order, the pressure changes by +5.00 and −4.49 GPa, which is a bulk modulus of 237 GPa. Each 1% of volume changes a by 0.33% and c by 0.33%.", "The integral of the spin density's size, which is 0.86 μB per atom, changes by −1.18% when squeezed and by +1.15% when stretched, so d ln m/d ln V is 0.58."]}, "run_times": {"this_property": ["r²SCAN relaxation in a fixed cell, 5 runs (24 atoms, 294 k-points, spin-polarised): from 56 s (3 steps) to 75 s (1 step) on 16 vCPUs (Intel Xeon), summing to 5.3 min."]}}